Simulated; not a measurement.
{"formula": "Ag2GaBS4", "space_group": "I-4", "property": "shifts of the vibrations at Γ with pressure", "method": {"name": "harmonic modes at Γ, from force constants by perturbation theory in r²SCAN, in cells with 2% less and more volume, with the shape and atoms relaxed", "program": "The DFT code, with our own scripts for the modes and their slopes", "known_error": "In our tests on 14 insulators without moments, half of 62 measured slopes, all under 10 cm⁻¹ per GPa, were met within 0.4, and nine in ten within 1.1."}, "notes": ["A Grüneisen parameter is −d ln ν/d ln V, and a slope is that times the frequency over the bulk modulus, both at zero pressure and 0 K.", "Under 50 cm⁻¹ neither a Grüneisen parameter nor a slope counts as a value, since a small error in the forces can change them much.", "In our tests, two codes' Grüneisen parameters differed by up to 0.15 for lines above 170 cm⁻¹, and mostly by up to 0.4 for those from 90 to 150, and none under 90 was compared. For a line near 90 cm⁻¹ that pressure softens fast, they were −5.9 and −4.4.", "Polar modes are taken at their transverse frequencies.", "The remaining notes are on the crystal's structure and ground state.", "r²SCAN puts Cu's and Ag's filled d levels too high, so such a compound's gap is typically 0.6 to 1.1 eV too narrow, and can close."], "structure": {"cell": {"a": 5.611, "c": 9.543}, "sites": [["Ag", "2a", 0, 0, 0], ["Ag", "2c", 0, 0.5, 0.25], ["Ga", "2b", 0, 0, 0.5], ["B", "2d", 0, 0.5, 0.75], ["S", "8g", 0.1853, 0.2802, 0.637]], "relaxed_in": "r²SCAN", "starting_structure": "a calculated one from the Alexandria database"}, "values": {"highest_mode_slope_cm-1_per_GPa": 10.0, "highest_mode_gruneisen_parameter": 1.34, "least_gruneisen_parameter_of_modes_from_50_cm-1": 0.63, "modes": [{"frequency_cm-1": 34, "symmetry": "E", "allowed_in": "Raman and infrared", "gruneisen_parameter": null, "slope_cm-1_per_GPa": null, "kinetic_energy_and_motion": "Ag 81%"}, {"frequency_cm-1": 60, "symmetry": "B", "allowed_in": "Raman and infrared", "gruneisen_parameter": 1.8, "slope_cm-1_per_GPa": 1.3, "kinetic_energy_and_motion": "Ag 96%"}, {"frequency_cm-1": 81, "symmetry": "B", "allowed_in": "Raman and infrared", "gruneisen_parameter": 1.4, "slope_cm-1_per_GPa": 1.4, "kinetic_energy_and_motion": "Ag 45%, Ga 36%, S 17%"}, {"frequency_cm-1": 114, "symmetry": "E", "allowed_in": "Raman and infrared", "gruneisen_parameter": 2.0, "slope_cm-1_per_GPa": 2.8, "kinetic_energy_and_motion": "Ag 48%, Ga 32%, S 19%"}, {"frequency_cm-1": 194, "symmetry": "E", "allowed_in": "Raman and infrared", "gruneisen_parameter": 1.44, "slope_cm-1_per_GPa": 3.5, "kinetic_energy_and_motion": "S 66%, Ga 17%"}, {"frequency_cm-1": 212, "symmetry": "B", "allowed_in": "Raman and infrared", "gruneisen_parameter": 1.25, "slope_cm-1_per_GPa": 3.3, "kinetic_energy_and_motion": "S 60%, Ga 33%"}, {"frequency_cm-1": 254, "symmetry": "E", "allowed_in": "Raman and infrared", "gruneisen_parameter": 1.42, "slope_cm-1_per_GPa": 4.5, "kinetic_energy_and_motion": "S 71%, Ga 17%"}, {"frequency_cm-1": 263, "symmetry": "A", "allowed_in": "Raman", "gruneisen_parameter": 1.09, "slope_cm-1_per_GPa": 3.6, "kinetic_energy_and_motion": "S 100%; bends BS₄ groups"}, {"frequency_cm-1": 303, "symmetry": "A", "allowed_in": "Raman", "gruneisen_parameter": 1.36, "slope_cm-1_per_GPa": 5.1, "kinetic_energy_and_motion": "S 100%; turns BS₄ groups"}, {"frequency_cm-1": 316, "symmetry": "B", "allowed_in": "Raman and infrared", "gruneisen_parameter": 0.63, "slope_cm-1_per_GPa": 2.5, "kinetic_energy_and_motion": "S 91%; bends BS₄ groups"}, {"frequency_cm-1": 370, "symmetry": "B", "allowed_in": "Raman and infrared", "gruneisen_parameter": 1.37, "slope_cm-1_per_GPa": 6.3, "kinetic_energy_and_motion": "S 85%; bends BS₄ groups"}, {"frequency_cm-1": 373, "symmetry": "E", "allowed_in": "Raman and infrared", "gruneisen_parameter": 1.29, "slope_cm-1_per_GPa": 6.0, "kinetic_energy_and_motion": "S 85%; bends BS₄ groups"}, {"frequency_cm-1": 407, "symmetry": "A", "allowed_in": "Raman", "gruneisen_parameter": 1.14, "slope_cm-1_per_GPa": 5.8, "kinetic_energy_and_motion": "S 100%; stretches B–S symmetrically"}, {"frequency_cm-1": 574, "symmetry": "B", "allowed_in": "Raman and infrared", "gruneisen_parameter": 1.3, "slope_cm-1_per_GPa": 9.3, "kinetic_energy_and_motion": "B 87%; stretches B–S antisymmetrically"}, {"frequency_cm-1": 603, "symmetry": "E", "allowed_in": "Raman and infrared", "gruneisen_parameter": 1.34, "slope_cm-1_per_GPa": 10.0, "kinetic_energy_and_motion": "B 86%; stretches B–S antisymmetrically"}], "bulk_modulus_GPa": 81, "percent_change_of_axes_for_1_percent_of_volume": {"a": 0.27, "c": 0.46}}, "ground_state": {"method": "r²SCAN", "program": "dft", "energy_above_hull_meV_per_atom": 20, "magnetic_order": "none"}, "notes_on_the_results": {"notes": ["A separate calculation of its harmonic spectrum, by frozen waves, found no imaginary mode at its own wavevectors."]}, "run_times": {"this_property": ["r²SCAN relaxation in a fixed cell, 7 runs (8 atoms, 245 k-points): from 6 s (1 step) to 9 s (3 steps) on 16 vCPUs, summing to 48 s.", "r²SCAN DFPT Γ-point phonons with their ground state, 3 runs (8 atoms, 5×5×5 k-mesh): 14 to 17 s each on 16 vCPUs (AMD EPYC), summing to 46 s.", "Together these used 25 vCPU-minutes."]}}